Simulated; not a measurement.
{"formula": "Cu2Sb2Se5", "space_group": "C2/m", "property": "electric field gradients and quadrupole couplings", "method": {"name": "r²SCAN+rVV10", "program": "dft", "known_error": "In our tests on 74 crystals, 83 quadrupole couplings of various elements lay typically 10% from the measured ones, and within 25% four times in five, though small ones can be far off."}, "notes": ["The gradients are for atoms at rest. Vzz is the tensor's principal value of largest size. A coupling is the size of eQVzz/h, for the isotope's tabulated quadrupole moment Q (Stone, IAEA, INDC(NDS)-0833, 2021). A site's number counts its element's sites in the structure's order.", "Spin–orbit coupling is left out, which can move the gradients at and beside Sb. In our tests it moved some heavy elements' by next to nothing, and Bi's in Bi₂Se₃ by over half."], "caution": "Some of these results are doubtful; see the notes after them.", "structure": {"cell": {"a": 17.491, "b": 3.935, "c": 6.485, "beta": 98.25}, "sites": [["Cu", "4i", 0.1284, 0, 0.896], ["Sb", "4i", 0.4284, 0, 0.6652], ["Se", "2a", 0, 0, 0], ["Se", "4i", 0.1536, 0, 0.5474], ["Se", "4i", 0.3279, 0, 0.927]], "relaxed_in": "r²SCAN+rVV10", "starting_structure": "a calculated one from the Alexandria database"}, "values": {"sites": {"Cu": {"Vzz_1e21_V_per_m2": -5.14, "asymmetry": 0.88, "Vzz_axis": "at 61° to its shortest bond (to Se)", "isotope": "63Cu", "quadrupole_coupling_size_MHz": 27.3, "highest_NQR_line_MHz": 15.3}, "Sb": {"Vzz_1e21_V_per_m2": -16.1, "asymmetry": 0.05, "isotope": "121Sb", "quadrupole_coupling_size_MHz": 211, "highest_NQR_line_MHz": 63.2}, "Se1": {"Vzz_1e21_V_per_m2": -12.7, "asymmetry": 0.56}, "Se2": {"Vzz_1e21_V_per_m2": -22.5, "asymmetry": 0.11}, "Se3": {"Vzz_1e21_V_per_m2": 20.5, "asymmetry": 0.25}}}, "ground_state": {"method": "r²SCAN+rVV10", "program": "dft", "energy_above_hull_meV_per_atom": 77, "magnetic_order": "none"}, "notes_on_the_results": {"notes": ["By Löwdin's projections, Cu's d orbitals hold 9.66 electrons, and dxy + dx²−y² − (dxz + dyz)/2 − dz² is −0.07, with z along the axis of Vzz. These counts move charge from anions to cations, so they compare only between sites with like neighbours, and to about 0.03 electron. A positive imbalance makes Vzz more positive, but uneven p orbitals, which aren't counted, often outweigh it.", "At Sb, Se1, Se2 and Se3, a coarser mesh of k-points may change the gradient by up to a quarter, or by 0.04 × 10²¹ V/m² where it is small.", "Where the asymmetry is near 1, Vzz's sign and axis say little."]}, "run_times": {"this_property": ["r²SCAN+rVV10 single point with electric field gradients, 2 runs (9 atoms): 22 s (864 k-points) and 40 s (1,920 k-points) on 16 vCPUs (AMD EPYC).", "r²SCAN+rVV10 single point (9 atoms, 450 k-points): 23 s on 16 vCPUs (AMD EPYC).", "Together these used 23 vCPU-minutes."]}}